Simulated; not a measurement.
{"formula": "Sc2Te3", "space_group": "P-31c", "property": "spin–orbit splittings at the band edges", "method": {"name": "r²SCAN with spin–orbit coupling", "program": "dft", "known_error": "In our tests on 11 semiconductors with no atom heavier than tellurium, r²SCAN's split-off energies were typically 5% under the measured ones (in Carrier and Wei, arXiv:cond-mat/0403409), while its gaps are usually too narrow, and its spin splittings have had only one test against measurement (Sakano et al., arXiv:1205.3005)."}, "notes": ["The bands, and so the gap, were made self-consistent with spin–orbit coupling, with no atom moved.", "The crystal has an inversion, which with time reversal keeps every level twofold, so no band's spins are split.", "The remaining notes are on the crystal's structure and ground state.", "The ground state's band edges weren't searched for again with spin–orbit coupling, so its gap with that may be too wide. The ground state's two gaps alone don't show whether spin–orbit coupling has inverted the bands.", "With spin–orbit coupling a gap in r²SCAN+rVV10 is usually too narrow, unless the bands are inverted, so it needn't be nearer the real one than the gap without."], "caution": "Some of these results are doubtful; see the notes after them.", "structure": {"cell": {"a": 7.139, "c": 13.571}, "sites": [["Sc", "2b", 0, 0, 0], ["Sc", "2c", "1/3", "2/3", 0.25], ["Sc", "4f", "1/3", "2/3", 0.5077], ["Te", "12i", 0.0058, 0.3346, 0.1251]], "relaxed_in": "r²SCAN+rVV10", "starting_structure": "a calculated one from the Open Quantum Materials Database"}, "values": {"r²SCAN_gap_without_the_coupling_eV": 0.49, "r²SCAN_gap_with_the_coupling_eV": 0.18, "valence_top_at": "Γ", "conduction_bottom_at": "H", "valence_spin_splitting_meV": 0, "valence_spin_splitting_coefficient_α_eV_Å": 0, "conduction_spin_splitting_meV": 0, "conduction_spin_splitting_coefficient_α_eV_Å": 0}, "ground_state": {"method": "r²SCAN+rVV10", "program": "dft", "energy_above_hull_meV_per_atom": 0, "magnetic_order": "none"}, "notes_on_the_results": {"notes": ["In so narrow a gap the coupling may have inverted the bands, which this calculation doesn't check.", "Without the coupling, the valence edge at Γ has three levels within 64 meV. With it, the second pair of levels there lies 42 meV lower than the first, and the third 617 meV lower. The closest fit to one threefold level has a split-off energy of 593 meV. That doesn't count as a value, since without the coupling another level lies 509 meV lower, and the coupling here may be strong enough to mingle the two.", "Without the coupling, the conduction edge isn't a threefold level that lies clear of the other bands, so it gets no split-off energy.", "The remaining notes are on the crystal's structure and ground state.", "In r²SCAN+rVV10, a gap as narrow as this crystal's is often half the real one, or less."]}, "run_times": {"this_property": ["r²SCAN single point, 2 runs (20 atoms): 21 s (32 k-points) and 22 s (75 k-points) on 4 vCPUs (AMD EPYC).", "r²SCAN single point with band energies, 3 runs (20 atoms, 48 k-points): from 12 s (bands at 21 k-points) to 16 s (bands at 36 k-points) on 16 vCPUs (AMD EPYC), summing to 42 s.", "r²SCAN+SOC single point with band energies (20 atoms, 32 k-points, with a search for the band edges over many further k-points): 33 s on 16 vCPUs (AMD EPYC).", "Together these used 23 vCPU-minutes."]}}